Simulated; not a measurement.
{"formula": "Ac3CoO6", "space_group": "Cmc2_1", "property": "effective masses", "method": {"name": "r²SCAN+U without spin–orbit coupling or phonons, as the bare bands' conductivity masses, averaged over each edge's carriers at 300 K", "program": "The DFT code and BoltzTraP2 26.3.1"}, "notes": ["A carrier's mass is the harmonic mean over directions.", "The distance to the next band is the least at one k-point, among the states within 0.1 eV of the edge.", "A density-of-states mass is that of one band with both spins which would hold as many carriers.", "Spin–orbit coupling on its heavy atoms can change the masses markedly.", "The moments are held in their order, which a real crystal may have lost at 300 K. Another order, even of nearly the same energy, can halve or double a heavy mass.", "These masses can depend strongly on the U, and with the same U two codes differed by a quarter in one of our tests. Real carriers in such a crystal may hop as small polarons, which are left out.", "Coordinates of k are in the reciprocal axes of the conventional cell.", "The remaining notes are on the crystal's structure and ground state.", "In our tests on oxides, the gap in r²SCAN with a U missed measured ones by 0.5 eV on average, and was about as often too wide as too narrow.", "r²SCAN+U can choose the wrong magnetic order, or give one to a crystal that really has none."], "caution": "Some of these results are doubtful; see the notes after them.", "values": {"electron_mass_mₑ": 17, "electron_masses_by_direction_mₑ": {"along b": 14, "along a": 16, "along c": 24}, "electron_density_of_states_mass_mₑ": 8.8, "effective_density_of_conduction_states_at_300_K_per_cm3": 6.6e+20, "conduction_bottom_at": "Γ", "distance_to_the_next_conduction_band_of_its_spin_eV": 0.0, "distance_to_the_conduction_bottom_of_the_other_spin_eV": 1.65, "hole_mass_mₑ": 6.9, "hole_masses_by_direction_mₑ": {"along c": 3.9, "along b": 7.8, "along a": 19}, "hole_density_of_states_mass_mₑ": 5.3, "effective_density_of_valence_states_at_300_K_per_cm3": 3.1e+20, "valence_top_at": "Γ", "distance_to_the_next_valence_band_of_its_spin_eV": 0.0, "distance_to_the_valence_top_of_the_other_spin_eV": 0.31}, "structure": {"cell": {"a": 9.746, "b": 12.212, "c": 5.852}, "sites": [["Co", "4a", 0, 0.1862, 0], ["Ac", "4a", 0, 0.3933, 0.4264], ["Ac", "8b", 0.1966, 0.1108, 0.4638], ["O", "4a", 0, 0.0512, 0.1388], ["O", "4a", 0, 0.2143, 0.6921], ["O", "8b", 0.1485, 0.2579, 0.1637], ["O", "8b", 0.1588, 0.4892, 0.6993]], "relaxed_in": "r²SCAN+U (U = 2.3 eV on Co)", "starting_structure": "a calculated one from the Alexandria database"}, "ground_state": {"method": "r²SCAN+U", "program": "dft", "energy_above_hull_meV_per_atom": 22, "magnetic_order": "ferromagnetic", "kind_of_order_is_decided_in_this_method": false}, "notes_on_the_results": {"notes": ["HSE06 puts the conduction bottom near k = (0, 0.24, 0), so the electrons' masses may differ from these.", "HSE06 puts the valence top near k = (0, 0.24, 0), so the holes' masses may differ from these.", "The gap of these bands, 1.93 eV, is well under HSE06's, 3.24, but HSE06 can overstate the gaps of such compounds, so either may be the nearer.", "The remaining notes are on the crystal's structure and ground state.", "The magnetic order is undecided, since the lowest states are too close to rank with confidence."], "on_the_method": {"known_error": "We have no test on magnets or on bands as narrow as its electrons' and holes', whose masses depend strongly on the functional and the U, and whose real carriers often hop as small polarons."}}, "run_times": {"this_property": ["r²SCAN+U single point with band energies, 6 runs (20 atoms, 128 k-points, spin-polarised): from 2.1 min (bands at 14 k-points) to 15 min (bands at 320 k-points) on 16 vCPUs (Intel Xeon), summing to 38 min.", "BoltzTraP2, band interpolation and Boltzmann transport (20 atoms, 10 bands, 181 irreducible k-points): 6 s on 4 vCPUs (AMD EPYC).", "Together these used 10 vCPU-hours."]}}